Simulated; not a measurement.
{"formula": "RbGeIO6", "space_group": "P312", "property": "Seebeck coefficient against doping and temperature", "of": {"carriers": "holes"}, "method": {"name": "Boltzmann equation at a constant relaxation time, on HSE06's bands with spin–orbit coupling, as our own script fitted them to its levels and r²SCAN's", "program": "The DFT code and BoltzTraP2 26.3.1", "known_error": "In our only tests with gaps over 1 eV in r²SCAN, on three oxides and TiCoSb, whose gaps reach 2.2 eV, it fell short of all 14 measured coefficients, typically by a third."}, "notes": ["BoltzTraP2 interpolated the bands from 84 k-points that symmetry leaves distinct, and misses further points near the edges by about 3 meV.", "Each mass is that of one parabolic band with as many holes and the same conductivity or Seebeck coefficient.", "The values without an axis are for grains of all orientations side by side.", "While one sign of carrier conducts, the coefficient depends on how the relaxation time changes with energy, and not on its length. The second set of values has scattering in proportion to the density of states, which in doped crystals missed measurements by more, nearly always falling short, and sometimes had the wrong sign.", "Doping only moves the Fermi level in the static crystal's bands, which is crude at 10²¹ per cm³. Phonon drag and polarons are left out, and whether the crystal can be so doped or so heated isn't calculated.", "The remaining notes are on the crystal's structure and ground state.", "The gap in r²SCAN is typically 20 to 30% too narrow, by our tests."], "caution": "Some of these results are doubtful; see the notes after them.", "values": {"net_doping_per_cm3": [1e+18, 1e+19, 1e+20, 1e+21], "seebeck_coefficient_microvolt_per_K": {"300 K": [858, 660, 461, 262], "600 K": [893, 694, 496, 296], "900 K": [914, 716, 518, 318]}, "seebeck_coefficient_with_scattering_by_density_of_states_microvolt_per_K": {"300 K": [860, 662, 464, 269], "600 K": [929, 731, 533, 335], "900 K": [967, 769, 570, 372]}, "seebeck_coefficient_by_axis_microvolt_per_K": {"a": {"300 K": [858, 660, 462, 262], "600 K": [897, 699, 500, 301], "900 K": [920, 722, 523, 324]}, "c": {"300 K": [857, 659, 460, 260], "600 K": [878, 680, 481, 280], "900 K": [892, 694, 496, 295]}}, "conductivity_over_relaxation_time_1e18_per_ohm_m_s": {"300 K": [0.0017, 0.017, 0.17, 1.6], "600 K": [0.0011, 0.011, 0.11, 1.1], "900 K": [0.0009, 0.009, 0.09, 0.88]}, "conductivity_over_relaxation_time_by_axis_1e18_per_ohm_m_s": {"a": {"300 K": [0.0019, 0.019, 0.19, 1.8], "600 K": [0.0013, 0.013, 0.13, 1.3], "900 K": [0.0011, 0.011, 0.11, 1.0]}, "c": {"300 K": [0.0012, 0.012, 0.12, 1.2], "600 K": [0.00077, 0.0077, 0.076, 0.74], "900 K": [0.00056, 0.0056, 0.056, 0.54]}}, "fermi_level_below_the_valence_band_top_eV": {"300 K": [-0.21, -0.15, -0.09, -0.03], "600 K": [-0.47, -0.35, -0.23, -0.11], "900 K": [-0.73, -0.55, -0.37, -0.19]}, "conductivity_mass_in_electron_masses": {"300 K": [17, 17, 17, 18], "600 K": [25, 25, 25, 26], "900 K": [31, 31, 31, 32]}, "seebeck_mass_in_electron_masses": {"300 K": [17, 17, 17, 16], "600 K": [11, 11, 11, 11], "900 K": [8.7, 8.7, 8.7, 8.5]}, "highest_power_factor_over_relaxation_time_1e10_W_per_m_K2_s": {"300 K": 11, "600 K": 9.7, "900 K": 8.9}, "doping_at_that_power_factor_per_cm3": {"300 K": 1e+21, "600 K": 1e+21, "900 K": 1e+21}, "seebeck_coefficient_at_that_power_factor_microvolt_per_K": {"300 K": 262, "600 K": 296, "900 K": 318}, "gap_of_these_bands_eV": 4.61}, "structure": {"cell": {"a": 5.035, "c": 6.434}, "sites": [["Rb", "1a", 0, 0, 0], ["Ge", "1d", "1/3", "2/3", 0.5], ["I", "1f", "2/3", "1/3", 0.5], ["O", "6l", 0.3835, 0.002, 0.6663]], "relaxed_in": "r²SCAN", "starting_structure": "a calculated one from the Materials Project"}, "ground_state": {"method": "r²SCAN", "program": "dft", "energy_above_hull_meV_per_atom": 19, "magnetic_order": "none"}, "notes_on_the_results": {"notes": ["The holes are so heavy that they may hop rather than move in bands, which the calculation assumes.", "The bands are r²SCAN's, corrected by a fit to HSE06's own levels at 41 k-points. Near the edges the fit misses a point that is left out of it by about 3 meV, on average.", "The bands have a gap of 4.61 eV, against a gap of 3.46 eV in r²SCAN with spin–orbit coupling.", "Within 0.3 eV of their top, the valence bands have maxima at a point near k = (0.45, −0.23, 0.37) (2 valleys, in one spin–orbit branch), at M (one valley, in one spin–orbit branch, 0.01 eV lower), at a point near k = (0.33, 0.33, 0.33) (2 valleys, in one spin–orbit branch, 0.03 eV lower), at a point near k = (0.33, 0.33, 0.32) (2 valleys, in one spin–orbit branch, 0.05 eV lower) and further off at other points. Here k is in the reciprocal axes of the conventional cell. Valleys with a barrier of under 15 meV between them count as one. Where the coupling parts the spins, a valley that is named for a point may lie beside it.", "The highest power factor is sought among the dopings of 10¹⁷ to 10²¹ per cm³ that give the coefficient the carriers' own sign, and leave the Fermi level within 0.5 eV of the gap. At 300, 600 and 900 K it is still rising at one of those limits."]}, "run_times": {"this_property": ["r²SCAN+SOC single point with band energies, 3 runs (9 atoms, 81 k-points): from 8 s (bands at 40 k-points) to 16 s (bands at 67 k-points) on 16 vCPUs (AMD EPYC), summing to 33 s.", "r²SCAN+SOC single point with band energies, 2 runs (9 atoms, 81 k-points): 13 s (bands at 4 k-points) and 14 s (bands at 9 k-points) on 4 vCPUs (AMD EPYC).", "Gaussian-process model of a hybrid's correction to the bands, 3 runs: 1 to 2 s each on 4 vCPUs (Intel Xeon), summing to 5 s.", "HSE06+SOC single point with band energies, 2 runs (9 atoms, 48 k-points, light settings): 85 s (bands at 14 k-points) and 2.6 min (bands at 18 k-points) on 16 vCPUs.", "BoltzTraP2, band interpolation and Boltzmann transport (9 atoms, 18 bands, 84 irreducible k-points): 10 s on 4 vCPUs (Intel Xeon).", "BoltzTraP2, band interpolation and search for valleys (9 atoms, 18 bands, 84 irreducible k-points): 3 s on 4 vCPUs (Intel Xeon).", "Together these used 76 vCPU-minutes."]}}